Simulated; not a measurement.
{"formula": "Na2PuF6", "space_group": "Immm", "property": "magnetic ground state among collinear orders", "method": {"name": "r²SCAN", "program": "dft", "known_error": "On compounds of Ce, Yb and the actinides in our tests, it told rightly whether a magnet has a net moment or is an antiferromagnet in 29 of 41, and gave moments to 30 of 43 that have no magnetic order."}, "notes": ["The moments are spins alone, and a site's is that within a sphere whose radius is about 0.4 of its atom's shortest bond.", "The values with spin–orbit coupling rest on a further run, with no atom moved and the spins started along c. All the others leave it out. A small change in an actinide's spin doesn't show that the coupling matters little.", "A partly filled 5f shell has several states in r²SCAN, and a calculation can end in one that is up to 0.1 eV per atom above the lowest, with another gap and another ranking of the magnetic orders.", "The moments on plutonium are the spins alone, without the orbital moment, which opposes the spin and is usually as large or larger. The real moments on plutonium, and their order, may be quite different, or they may vanish.", "r²SCAN puts the filled 5f levels of plutonium too high and the empty ones too low, so the real gap may be much wider than r²SCAN's, as it was by 1.5 to 2 eV in our tests of three dioxides.", "With spin–orbit coupling a gap in r²SCAN is usually too narrow, so it needn't be nearer the real one than the gap without."], "caution": "Some of these results are doubtful; see the notes after them.", "values": {"magnetic_order": "ferromagnetic", "kind_of_order_is_decided_in_this_method": false, "net_moment_μB_per_formula_unit": 4.0, "magnetisation_T": 0.38, "site_moments_μB": {"Pu": 3.53}, "with_spin_orbit": {"sizes_of_spin_moments_μB": {"Pu": 3.39}, "net_spin_moment_μB_per_formula_unit": 3.86}, "without_it_on_the_same_k_points": {"sizes_of_spin_moments_μB": {"Pu": 3.53}, "net_spin_moment_μB_per_formula_unit": 4.0}, "list_of_orders": null}, "structure": {"cell": {"a": 3.948, "b": 5.518, "c": 11.196}, "sites": [["Na", "4i", 0, 0, 0.3291], ["Pu", "2a", 0, 0, 0], ["F", "4h", 0, 0.2736, 0.5], ["F", "8l", 0, 0.2469, 0.1536]], "relaxed_in": "r²SCAN", "starting_structure": "a calculated one, made by putting other elements into a structure from the Materials Project or the Crystallography Open Database and relaxing it with the learned potential PET-OMat"}, "ground_state": {"method": "r²SCAN", "program": "dft", "energy_above_hull_meV_per_atom": 7}, "notes_on_the_results": {"notes": ["The crystal lies 7 meV per atom above another structure of this formula, one built by analogy with a form of Na₂UF₆, in space group P-3.", "The magnetic order is undecided, since the lowest states are too close to rank with confidence. The values are for one of them.", "This is the lowest state found from nine collinear starts. In the rougher runs, an opposed order has a gap in r²SCAN that is 0.15 eV wider than parallel spins'.", "The runs that ranked the magnetic orders may have filled the f orbitals differently, so the energies of the first, rougher runs aren't listed.", "A run with spin–orbit coupling can settle in several states, so it was started both afresh and from the saved density of a run without the coupling. The start from the density gives the values with the coupling, since it ended 36 meV per Pu atom below the fresh start, which had a gap of 1.32 eV. These starts can't rule out a still lower state. Each run that read the density was on the DFT code, and its time includes a repeat of the run that saved it."]}}